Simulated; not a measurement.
{"formula": "CsCr(SeO4)2", "space_group": "P-3", "property": "magnetic ground state among collinear orders", "method": {"name": "r²SCAN", "program": "dft", "known_error": "On insulators without a U in our tests, it told rightly whether a magnet has a net moment or is an antiferromagnet in 124 of 135, missed measured ordered moments by 0.4 μB on average, and gave an order to 9 of 22 that really have none. Its competing phases and elements may have used any of our builds. Put on one zero, their energies agreed within 0.13 meV per atom in nine of ten, but about one magnetic run in fifty ended in another state."}, "notes": ["The moments are spins alone, and a site's is that within a sphere whose radius is about 0.4 of its atom's shortest bond.", "The nearest spins form triangles, whose three spins can't all be opposed. So a non-collinear order, which this search leaves out, may be lower."], "caution": "Some of these results are doubtful; see the notes after them.", "values": {"magnetic_order": "antiferromagnetic", "kind_of_order_is_decided_in_this_method": true, "net_moment_μB_per_formula_unit": 0.0, "site_moments_μB": {"Cr": [2.41, -2.41]}, "list_of_orders": [{"order": "the ground state's order (spins opposed in 2/3 of the Cr–Cr pairs at 4.99 Å and all at 9.09 Å)", "energy_meV_per_magnetic_atom": -0.6}, {"order": "spins opposed in 2/3 of the Cr–Cr pairs at 4.99 Å and none at 9.09 Å", "energy_meV_per_magnetic_atom": -0.6}, {"order": "parallel spins", "energy_meV_per_magnetic_atom": 0}, {"order": "spins opposed in none of the Cr–Cr pairs at 4.99 Å and all at 9.09 Å", "energy_meV_per_magnetic_atom": 0.0}]}, "structure": {"cell": {"a": 4.991, "c": 9.086}, "sites": [["Cs", "1a", 0, 0, 0], ["Cr", "1b", 0, 0, 0.5], ["Se", "2d", "1/3", "2/3", 0.3137], ["O", "2d", "1/3", "2/3", 0.1356], ["O", "6g", 0.0369, 0.3349, 0.3709]], "relaxed_in": "r²SCAN", "starting_structure": "a calculated one, made by putting other elements into a structure from the Materials Project or the Crystallography Open Database and relaxing it with the learned potential PET-OMat"}, "ground_state": {"method": "r²SCAN", "program": "dft", "energy_above_hull_meV_per_atom": 0}, "notes_on_the_results": {"notes": ["By their coarse meshes of k-points, the list's energies can be several meV off.", "The lowest orders that were compared lie within 1 meV per magnetic atom of each other, so in this method the crystal would order only below about 10 K, if at all, unless other pairs of spins couple more strongly.", "Spins are opposed in 2/3 of the Cr–Cr pairs at 4.99 Å. The spins form alternating (011) layers, 3.9 Å apart.", "This is the lowest state found from five collinear starts. The list's distances and energies, per Cr, are from rougher runs with fewer k-points, on the structure relaxed from parallel spins. With the full k-points, and relaxed only where that promised a gain, this state lies 0.6 meV per Cr below parallel spins. Relaxing this order promised next to no gain, so its structure is the one to which the parallel start relaxed. The list leaves out the state without moments, which lies at +2682.", "Without a U, the gap in r²SCAN of a compound with moments on an open d shell can be several times too narrow."]}}